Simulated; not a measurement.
{"formula": "C5H5CdCl3N4", "space_group": "P2_1/c", "property": "relaxed structure and formation energy", "method": {"name": "r²SCAN+rVV10", "program": "dft", "known_error": "On molecular and organic crystals with hydrogen in our tests, none with a Hubbard U, it put 14 formation energies 0.1 eV per atom below their measured enthalpies, and made volumes 5% too small, on average. Its competing phases and elements may have used any of our builds. Put on one zero, their energies agreed within 0.13 meV per atom in nine of ten, but about one magnetic run in fifty ended in another state."}, "notes": ["The hull is built from a list of measured and predicted phases of these elements, in the same method. Most of those were relaxed by a learned potential and then loosely by DFT, which in a few left the potential's cell as it was.", "The formation energy leaves out zero-point energy, which matters with so much hydrogen, and in our tests those of compounds rich in N–H bonds lay 0.06 to 0.19 eV per atom below their measured enthalpies.", "An organic compound can lie far above the hull and still keep, since its bonds change only over high barriers.", "The groups are judged by their atoms' distances, and leave out bonds to metals.", "A label such as C1 counts that element's sites, in the structure's order.", "The formation energy is relative to hcp Cd, graphite, N₂ molecules, H₂ molecules and Cl₂ molecules.", "Our list of phases has no other structure of this formula, so none was compared.", "The gap in r²SCAN+rVV10 is typically 20 to 30% too narrow, by our tests."], "values": {"formation_energy_eV_per_atom": -0.3, "energy_above_hull_meV_per_atom": 219, "cohesive_energy_eV_per_atom": 4.45, "band_gap_eV": 3.41, "gap_is_direct": true, "least_direct_gap_eV": 3.41, "density_g_per_cm3": 2.37, "volume_Å3_per_atom": 13.22, "magnetic_order": "none", "covalent_groups_of_non_metals_per_formula_unit": {"C5H5N4": 1}, "dimensions_of_bonding": 1, "is_polar": false, "nearest_neighbours_Å": {"N–H": 1.03, "C–H": 1.08, "C–N": 1.31, "H–Cl": 2.15, "Cd–Cl": 2.6}, "neighbours": {"Cd": "6 Cl at 2.60 to 2.77 Å [CdCl₆ octahedron, angles 81 to 100°]", "C1": "1 H at 1.08 Å and 2 C at 1.37 and 1.40 Å (C–C–C 119°)", "C2 and C3": "1 H at 1.08 Å, 1 N at 1.33 to 1.35 Å and 1 C at 1.37 to 1.40 Å (N–C–C 116 to 124°)", "C4": "3 N (1 at 1.32, 1 at 1.35 and 1 at 1.37 Å)", "C5": "1 H at 1.08 Å and 2 N at 1.31 and 1.36 Å (N–C–N 113°)", "N1": "2 C at 1.32 and 1.33 Å (114° apart)", "N2": "2 C at 1.35 and 1.37 Å and 1 N at 1.36 Å", "N3": "1 C at 1.31 Å and 1 N at 1.36 Å (C–N–N 103°)", "N4": "1 H at 1.03 Å and 2 C at 1.35 and 1.36 Å (C–N–C 107°)", "H1, H2, H3 and H4": "1 C at 1.08 Å", "H5": "1 N at 1.03 Å, facing 1 Cl at 2.15 Å (N–H···Cl 165°)", "Cl1 and Cl2": "2 Cd at 2.60 to 2.62 Å (79° apart)", "Cl3": "1 H at 2.15 Å (bonded to another atom) and 2 Cd at 2.66 and 2.77 Å (Cd–Cl–Cd 76°)"}, "shortest_distances_of_other_pairs_Å": {"Cd–Cd": 3.33}, "lowest_mixture_of_other_formulas": [{"formula": "NH4CdCl3", "space_group": "Pnma", "share_of_atoms": 0.417, "formation_energy_eV_per_atom": -0.954, "structure_is_from": "the Materials Project"}, {"formula": "C", "share_of_atoms": 0.278}, {"formula": "N2", "space_group": "P4_2/mnm", "share_of_atoms": 0.148, "formation_energy_eV_per_atom": -0.047, "structure_is_from": "the Materials Project"}, {"formula": "Cd(NH3)2Cl2", "space_group": "C2/m", "share_of_atoms": 0.102, "formation_energy_eV_per_atom": -0.738, "structure_is_from": "the Materials Project"}, {"formula": "NH4Cl", "space_group": "P-43m", "share_of_atoms": 0.056, "formation_energy_eV_per_atom": -0.706, "structure_is_from": "the Materials Project"}], "energy_above_that_mixture_meV_per_atom": 219}, "measured": ["Measured at 298 K: a = 11.754 Å, b = 12.682 Å, c = 6.684 Å and β = 96.71° (Maldonado et al., Journal of Molecular Structure, 2007; COD 1500004). The relaxed volume is 3.8% smaller. In the measured cell, the relaxed fractional coordinates put every atom but H within 0.09 Å of its measured place, and every H within 0.23 Å. A measured place of H is often rough, above all where it was found with X-rays, which hardly see H and put it too near the atom that it is bonded to.", "Measured: volume 13.74 Å³/atom (298 K, diffraction)."], "structure": {"cell": {"a": 11.683, "b": 12.344, "c": 6.648, "beta": 96.81}, "sites": [["Cd", "4e", 0.1751, 0.2456, 0.4495], ["C", "4e", 0.139, 0.6053, 0.8102], ["C", "4e", 0.1926, 0.6487, 0.9928], ["C", "4e", 0.2045, 0.5798, 0.6594], ["C", "4e", 0.365, 0.638, 0.8832], ["C", "4e", 0.4972, 0.6054, 0.6858], ["N", "4e", 0.3057, 0.6657, 0.0316], ["N", "4e", 0.3189, 0.5985, 0.6992], ["N", "4e", 0.4012, 0.5789, 0.5747], ["N", "4e", 0.4796, 0.6412, 0.8729], ["H", "4e", 0.047, 0.5915, 0.7886], ["H", "4e", 0.1407, 0.67, 0.1118], ["H", "4e", 0.1739, 0.5457, 0.5129], ["H", "4e", 0.4184, 0.098, 0.8635], ["H", "4e", 0.4586, 0.1635, 0.5112], ["Cl", "4e", 0.0303, 0.1609, 0.1631], ["Cl", "4e", 0.1879, 0.0873, 0.7091], ["Cl", "4e", 0.3372, 0.1665, 0.2425]], "relaxed_in": "r²SCAN+rVV10", "before_relaxation": {"source": "a measured one from the Crystallography Open Database", "space_group": "P2_1/c", "cell": {"a": 11.754, "b": 12.682, "c": 6.684, "beta": 96.71}, "sites": [["Cd", "4e", 0.1758, 0.2454, 0.4552], ["C", "4e", 0.1407, 0.6021, 0.8089], ["C", "4e", 0.1926, 0.6445, 0.9885], ["C", "4e", 0.2044, 0.5774, 0.6626], ["C", "4e", 0.3636, 0.6354, 0.8796], ["C", "4e", 0.4949, 0.6049, 0.6845], ["N", "4e", 0.3044, 0.6623, 0.0281], ["N", "4e", 0.3183, 0.5967, 0.7008], ["N", "4e", 0.4008, 0.5777, 0.5742], ["N", "4e", 0.4772, 0.6394, 0.8684], ["H", "4e", 0.062, 0.5908, 0.7908], ["H", "4e", 0.1461, 0.6615, 0.0874], ["H", "4e", 0.1723, 0.5487, 0.5408], ["H", "4e", 0.4332, 0.1009, 0.8602], ["H", "4e", 0.4711, 0.1601, 0.5383], ["Cl", "4e", 0.0326, 0.1648, 0.1701], ["Cl", "4e", 0.1881, 0.0931, 0.715], ["Cl", "4e", 0.3371, 0.1681, 0.2498]]}}, "notes_on_the_results": {"notes": ["DFT reaches this structure both by itself and after a learned potential has taken the relaxation's first steps. No distortion of lower symmetry was looked for, except any that an order of spins or orbitals brings, so the crystal may be unstable against one.", "Through its 6 Cl, Cd shares faces with 2 Cd. That count leaves out C and N.", "The strongest bonds, judged by their lengths, form chains and separate C₅H₅N₄ groups, and the shortest contact between those is H–Cl at 2.15 Å. Between atoms other than H it is N–N at 3.11 Å.", "The relaxed crystal is itself among the listed phases, and the Materials Project or the COD lists a sample in its space group.", "No moments survive from a start with parallel spins.", "The band gap is direct, at the zone-boundary point k = (0.5, 0, 0). Here k is in the reciprocal axes of the conventional cell."]}, "run_times": {"relaxation_and_ground_state": ["The learned potential PET-MAD, first guess at the structure, which DFT may not use (72 atoms): 44 s on 4 vCPUs (AMD EPYC).", "r²SCAN+rVV10 single point, 2 runs (72 atoms, 12 k-points, spin-polarised): 62 s to 1.9 min each on 4 vCPUs (Intel Xeon).", "r²SCAN+rVV10 relaxation, 3 runs (72 atoms): from 19 s (12 k-points, 5 steps) to 59 s (12 k-points, 13 steps) on 16 vCPUs (AMD EPYC), summing to 98 s.", "r²SCAN+rVV10 relaxation (72 atoms, 6 k-points, 10 steps): 4.3 min on 4 vCPUs (AMD EPYC 7R43).", "r²SCAN+rVV10 single point with band energies, 2 runs (72 atoms, 12 k-points): 18 s (bands at 18 k-points) and 33 s (bands at 55 k-points) on 16 vCPUs (AMD EPYC).", "r²SCAN+rVV10 single point with band energies (72 atoms, 12 k-points, bands at 11 k-points): 25 s on 4 vCPUs (AMD EPYC 9R45).", "Together these used 73 vCPU-minutes."]}}